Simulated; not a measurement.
{"series": "The ions of MCl5(thf), in the gas", "what_changes": "the central atom, M", "about": "These values are gathered from the members' own records, and the series may have further members that aren't given here. A pair of members is compared in the methods that have both. The methods disagree on it if two put it in opposite orders, each by more than any stated margin, and it's otherwise too close to tell if one is within that margin. Signs are counted likewise. A percentage is null where the mean size is within the margin. Agreement between methods doesn't show that they're right.", "quantities": [{"quantity": "the vertical ionisation energy, in eV", "methods_and_checks": ["Single points in PySCF, in a triple-zeta basis with diffuse functions (quadruple zeta for CCSD(T)), on ωB97X-D3(BJ) structures, with a shared spin–orbit shift and, unless the value is vertical, zero-point energy. A member may never have been made. The check that follows covers only the members that are marked as within it. On 24 measured vertical ionisation energies of transition metals' compounds (d⁰ and d¹⁰ halides and oxides, metallocenes and two carbonyls), ωB97M-V is off by a mean of 0.22 eV (2.3%), which passes the limit of 5% that was set beforehand, as do its trends."], "members": [{"member": "NbCl5(thf)", "ωB97M-V": 10.44, "PBE0-D3(BJ)": 9.93, "r²SCAN-D4": 9.6, "B2GP-PLYP-D3(BJ)": 10.29}, {"member": "TaCl5(thf)", "note": "ωB97M-V lies 0.36 eV outside the other functionals' range for this value, so the main value is unsure. In smaller compounds of transition metals where it did so, CCSD(T) usually lay towards the others.", "ωB97M-V": 10.48, "PBE0-D3(BJ)": 9.95, "r²SCAN-D4": 9.63, "B2GP-PLYP-D3(BJ)": 10.12}, {"member": "MoCl5(thf)", "note": "ωB97M-V lies 0.40 eV outside the other functionals' range for this value, so the main value is unsure. In smaller compounds of transition metals where it did so, CCSD(T) usually lay towards the others.", "ωB97M-V": 8.94, "PBE0-D3(BJ)": 8.55, "r²SCAN-D4": 8.13, "B2GP-PLYP-D3(BJ)": 8.11}, {"member": "WCl5(thf)", "note": "ωB97M-V lies 0.36 eV outside the other functionals' range for this value, so the main value is unsure. In smaller compounds of transition metals where it did so, CCSD(T) usually lay towards the others.", "ωB97M-V": 8.3, "PBE0-D3(BJ)": 7.94, "r²SCAN-D4": 7.65, "B2GP-PLYP-D3(BJ)": 7.72}], "agreement": {"margin": 0.05, "all methods": {"on_each_member's_sign": {"agree": 4, "disagree": 0}, "on_each_pair's_order": {"agree": 5, "disagree": 0, "too_close_to_tell": 1}}, "PBE0-D3(BJ) against ωB97M-V": {"on_each_member's_sign": {"agree": 4, "disagree": 0}, "on_each_pair's_order": {"agree": 5, "disagree": 0, "too_close_to_tell": 1}, "mean_difference": -0.448, "mean_absolute_difference_as_percent_of_the_mean_size": 4.7, "mean_absolute_difference_in_changes_between_members_as_percent_of_their_mean_size": 7.8}, "r²SCAN-D4 against ωB97M-V": {"on_each_member's_sign": {"agree": 4, "disagree": 0}, "on_each_pair's_order": {"agree": 5, "disagree": 0, "too_close_to_tell": 1}, "mean_difference": -0.787, "mean_absolute_difference_as_percent_of_the_mean_size": 8.3, "mean_absolute_difference_in_changes_between_members_as_percent_of_their_mean_size": 7.8}, "B2GP-PLYP-D3(BJ) against ωB97M-V": {"on_each_member's_sign": {"agree": 4, "disagree": 0}, "on_each_pair's_order": {"agree": 5, "disagree": 0, "too_close_to_tell": 1}, "mean_difference": -0.48, "mean_absolute_difference_as_percent_of_the_mean_size": 5.0, "mean_absolute_difference_in_changes_between_members_as_percent_of_their_mean_size": 28.1}}}, {"quantity": "the adiabatic ionisation energy, in eV", "methods_and_checks": ["Single points in PySCF, in a triple-zeta basis with diffuse functions (quadruple zeta for CCSD(T)), on ωB97X-D3(BJ) structures, with a shared spin–orbit shift and, unless the value is vertical, zero-point energy. A member may never have been made. Each ion has the lowest form that any start reached. Other isomers weren't searched for, and may lie lower. The check that follows covers only the members that are marked as within it. On 23 measured adiabatic ionisation energies of transition metals' compounds (small oxides, carbonyls, Cp compounds and three monofluorides), ωB97M-V is off by a mean of 0.22 eV (2.9%), which passes the limit of 5% that was set beforehand, as do its trends."], "members": [{"member": "NbCl5(thf)", "ωB97M-V": 9.4, "PBE0-D3(BJ)": 9.24, "r²SCAN-D4": 9.2, "B2GP-PLYP-D3(BJ)": 9.35}, {"member": "TaCl5(thf)", "ωB97M-V": 9.48, "PBE0-D3(BJ)": 9.3, "r²SCAN-D4": 9.25, "B2GP-PLYP-D3(BJ)": 9.43}, {"member": "MoCl5(thf)", "note": "ωB97M-V lies 0.37 eV outside the other functionals' range for this value, so the main value is unsure. In smaller compounds of transition metals where it did so, CCSD(T) usually lay towards the others.", "ωB97M-V": 8.79, "PBE0-D3(BJ)": 8.42, "r²SCAN-D4": 8.1, "B2GP-PLYP-D3(BJ)": 8.09}, {"member": "WCl5(thf)", "note": "ωB97M-V lies 0.33 eV outside the other functionals' range for this value, so the main value is unsure. In smaller compounds of transition metals where it did so, CCSD(T) usually lay towards the others.", "ωB97M-V": 8.12, "PBE0-D3(BJ)": 7.79, "r²SCAN-D4": 7.56, "B2GP-PLYP-D3(BJ)": 7.63}], "agreement": {"margin": 0.05, "all methods": {"on_each_member's_sign": {"agree": 4, "disagree": 0}, "on_each_pair's_order": {"agree": 5, "disagree": 0, "too_close_to_tell": 1}}, "PBE0-D3(BJ) against ωB97M-V": {"on_each_member's_sign": {"agree": 4, "disagree": 0}, "on_each_pair's_order": {"agree": 6, "disagree": 0}, "mean_difference": -0.26, "mean_absolute_difference_as_percent_of_the_mean_size": 2.9, "mean_absolute_difference_in_changes_between_members_as_percent_of_their_mean_size": 16.6}, "r²SCAN-D4 against ωB97M-V": {"on_each_member's_sign": {"agree": 4, "disagree": 0}, "on_each_pair's_order": {"agree": 5, "disagree": 0, "too_close_to_tell": 1}, "mean_difference": -0.42, "mean_absolute_difference_as_percent_of_the_mean_size": 4.7, "mean_absolute_difference_in_changes_between_members_as_percent_of_their_mean_size": 38.4}, "B2GP-PLYP-D3(BJ) against ωB97M-V": {"on_each_member's_sign": {"agree": 4, "disagree": 0}, "on_each_pair's_order": {"agree": 6, "disagree": 0}, "mean_difference": -0.323, "mean_absolute_difference_as_percent_of_the_mean_size": 3.6, "mean_absolute_difference_in_changes_between_members_as_percent_of_their_mean_size": 51.0}}}, {"quantity": "the adiabatic electron affinity, in eV", "methods_and_checks": ["Single points in PySCF, in a triple-zeta basis with diffuse functions (quadruple zeta for CCSD(T)), on ωB97X-D3(BJ) structures, with a shared spin–orbit shift and, unless the value is vertical, zero-point energy. A member may never have been made. Each ion has the lowest form that any start reached. Other isomers weren't searched for, and may lie lower. The check that follows covers only the members that are marked as within it. On 36 measured adiabatic electron affinities of transition metals' compounds (mostly oxides and carbonyls, with only two halides), ωB97M-V is off by a mean of 0.20 eV (9.8%), which passes the limit of 12% that was set beforehand, as do its trends."], "members": [{"member": "NbCl5(thf)", "ωB97M-V": 3.08, "PBE0-D3(BJ)": 2.79, "r²SCAN-D4": 2.59, "B2GP-PLYP-D3(BJ)": 2.69}, {"member": "TaCl5(thf)", "ωB97M-V": 2.37, "PBE0-D3(BJ)": 2.12, "r²SCAN-D4": 1.97, "B2GP-PLYP-D3(BJ)": 2.07}, {"member": "MoCl5(thf)", "note": "ωB97M-V lies 0.35 eV outside the other functionals' range for this value, so the main value is unsure. In smaller compounds of transition metals where it did so, CCSD(T) usually lay towards the others.", "ωB97M-V": 4.07, "PBE0-D3(BJ)": 3.73, "r²SCAN-D4": 3.49, "B2GP-PLYP-D3(BJ)": 3.61}, {"member": "WCl5(thf)", "note": "ωB97M-V lies 0.31 eV outside the other functionals' range for this value, so the main value is unsure. In smaller compounds of transition metals where it did so, CCSD(T) usually lay towards the others.", "ωB97M-V": 3.29, "PBE0-D3(BJ)": 2.98, "r²SCAN-D4": 2.8, "B2GP-PLYP-D3(BJ)": 2.95}], "agreement": {"margin": 0.05, "all methods": {"on_each_member's_sign": {"agree": 4, "disagree": 0}, "on_each_pair's_order": {"agree": 6, "disagree": 0}}, "PBE0-D3(BJ) against ωB97M-V": {"on_each_member's_sign": {"agree": 4, "disagree": 0}, "on_each_pair's_order": {"agree": 6, "disagree": 0}, "mean_difference": -0.298, "mean_absolute_difference_as_percent_of_the_mean_size": 9.3, "mean_absolute_difference_in_changes_between_members_as_percent_of_their_mean_size": 5.5}, "r²SCAN-D4 against ωB97M-V": {"on_each_member's_sign": {"agree": 4, "disagree": 0}, "on_each_pair's_order": {"agree": 6, "disagree": 0}, "mean_difference": -0.49, "mean_absolute_difference_as_percent_of_the_mean_size": 15.3, "mean_absolute_difference_in_changes_between_members_as_percent_of_their_mean_size": 10.2}, "B2GP-PLYP-D3(BJ) against ωB97M-V": {"on_each_member's_sign": {"agree": 4, "disagree": 0}, "on_each_pair's_order": {"agree": 6, "disagree": 0}, "mean_difference": -0.373, "mean_absolute_difference_as_percent_of_the_mean_size": 11.6, "mean_absolute_difference_in_changes_between_members_as_percent_of_their_mean_size": 10.0}}}, {"quantity": "the peak of the total cross section for ionisation by electrons, in Å²", "methods_and_checks": ["The binary-encounter-Bethe (BEB) model, on PySCF's Hartree–Fock orbitals with its threshold moved to DFT's ionisation energy, or on G₀W₀'s levels from ωB97X-D3(BJ). Both have core potentials beyond Ne. On 1 measured peak cross section of a transition metal's compound, BEB on Hartree–Fock's levels is off by 0.30 Å² (2.0%), but that is too few to judge."], "members": [{"member": "NbCl5(thf)", "BEB on Hartree–Fock's levels": 29.2, "BEB on G₀W₀'s levels": 34.5}, {"member": "TaCl5(thf)", "BEB on Hartree–Fock's levels": 29.1, "BEB on G₀W₀'s levels": 34.2}, {"member": "MoCl5(thf)", "BEB on Hartree–Fock's levels": 29.6, "BEB on G₀W₀'s levels": 35.3}, {"member": "WCl5(thf)", "BEB on Hartree–Fock's levels": 29.6, "BEB on G₀W₀'s levels": 35.2}], "agreement": {"BEB on G₀W₀'s levels against BEB on Hartree–Fock's levels": {"on_each_member's_sign": {"agree": 4, "disagree": 0}, "on_each_pair's_order": {"agree": 5, "disagree": 0, "too_close_to_tell": 1}, "mean_difference": 5.42, "mean_absolute_difference_as_percent_of_the_mean_size": 18.5, "mean_absolute_difference_in_changes_between_members_as_percent_of_their_mean_size": 110.5}}}, {"quantity": "the mean static electronic polarisability, in Å³", "methods_and_checks": ["ωB97M-V without its VV10 term, in PySCF, with all electrons in x2c-TZVPPall and diffuse functions. The polarisability is the electronic part alone, from the dipole in small static fields. The check that follows covers only the members that are marked as within it. On 16 measured polarisabilities (of hydrides, halides, three metallocenes and OsO4), ωB97M-V is off by a mean of 0.31 Å³ (3.6%), which passes the limit of 6% that was set beforehand, as do its trends."], "members": [{"member": "NbCl5(thf)", "ωB97M-V": 25.5}, {"member": "TaCl5(thf)", "ωB97M-V": 24.9}, {"member": "MoCl5(thf)", "ωB97M-V": 26.2}, {"member": "WCl5(thf)", "ωB97M-V": 25.5}]}]}